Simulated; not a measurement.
{"formula": "Ag2Zr(SeO3)2F2", "space_group": "Cmce", "property": "point defect", "of": {"defect": "F on O's site", "site": ["O", "8f", 0, 0.2353, 0.9161]}, "method": {"name": "r²SCAN supercell at one k-point, searched from several starting structures in PBEsol, corrected for its size, and set against HSE06's band edges", "program": "VASP 6.6.1, with our DFT code for the band edges and the permittivity, and pydefect 0.10.1 for the correction"}, "notes": ["Only the nearest neighbours are listed, so longer bonds may be left out.", "The remaining notes are on the crystal's structure and ground state.", "r²SCAN puts Cu's and Ag's filled d levels too high, so such a compound's gap is typically 0.8 to 1.5 eV too narrow, and can close."], "caution": "Some of these results are doubtful; see the notes after them.", "structure": {"cell": {"a": 7.404, "b": 31.432, "c": 6.29}, "sites": [["Ag", "8d", 0.2204, 0, 0], ["Ag", "8e", 0.25, 0.2328, 0.25], ["Zr", "8e", 0.25, 0.1193, 0.25], ["Se", "8f", 0, 0.0756, 0.6623], ["Se", "8f", 0, 0.182, 0.8721], ["O", "8f", 0, 0.0243, 0.7364], ["O", "8f", 0, 0.2353, 0.9161], ["O", "16g", 0.183, 0.0741, 0.491], ["O", "16g", 0.1823, 0.1685, 0.0259], ["F", "8f", 0, 0.0933, 0.1215], ["F", "8f", 0, 0.1453, 0.3869]], "relaxed_in": "r²SCAN", "starting_structure": "a measured one from the Crystallography Open Database"}, "values": {"stable_charges": null, "transition_levels": null, "formation_energy_with_fermi_level_at_valence_band_top_eV": null, "formation_energy_with_fermi_level_in_mid_gap_eV": null}, "ground_state": {"method": "r²SCAN", "program": "our DFT code", "energy_above_hull_meV_per_atom": 0, "magnetic_order": "none"}, "notes_on_the_results": {"notes": ["Charges from +1 to −3 were calculated, in a supercell of 104 atoms whose images lie 9.7 Å apart. There, at one mean-value k-point, away from Γ, VASP relaxed 19 defect structures with PBEsol, and then, with r²SCAN, the best at each charge that the defect held. A relaxation stops, often at its first step in the second functional, once it is predicted to gain under 4 meV more in the first or 8 meV in the second, and that gain is counted. One that runs out of steps may have up to 50 meV left. The size correction (after Kumagai and Oba) uses a static permittivity of 8.8 to 10.7 by axis. Of three sites it is on the one that is lowest at a charge of +1, by 0.12 and 0.24 eV in PBEsol. Its other charges were started only there, and on another site its levels may differ. Of the four sites that O has, only three were calculated.", "The band edges are HSE06's, by our DFT code, 3.8 eV apart. Aligned by the mean electrostatic potential, HSE06's valence-band top lies 0.83 eV below r²SCAN's, and its conduction-band bottom 0.44 eV above r²SCAN's, whose gap is 2.48 eV with the supercell's settings. Unless it is said below, a deep level stays put while those edges move, so its depth changes by that edge's shift.", "The defect's levels aren't settled, since at a charge of −3 the whole cell rearranged. Started from the same rearrangement, the perfect supercell gains nothing that matters in PBEsol, so the rearrangement is the defect's own, and reaches too far for this cell.", "The study goes on without counting those runs of the defect, so none of the numbers below is settled. As the Fermi level rises through the gap, the defect's charge goes from +1 to 0, then −1, then −2, then −3. (+1/0) lies 1.57 eV above the valence-band top and 2.18 eV below the conduction-band bottom. (0/−1) lies 1.98 eV above the valence-band top and 1.77 eV below the conduction-band bottom. (−1/−2) lies 3.52 eV above the valence-band top and 0.24 eV below the conduction-band bottom. (−2/−3) lies 3.68 eV above the valence-band top and 0.07 eV below the conduction-band bottom. A missing state could only deepen the donor level.", "At a charge of +1, it has 1 Se at 1.81 Å, where O had 1 Se at 1.70 Å, and lies 0.4 Å off the site, and 2 Ag atoms have moved 1.0 Å away from the defect's site. At a charge of 0, with one unpaired electron and 52% of the atoms' spin on one Se, it has 4 Ag at 2.33 to 2.58 Å and 1 Se at 2.66 Å, where O had 1 Se at 1.70 Å and 2 Ag at 2.35 Å, and lies 0.8 Å off the site. At a charge of −1, it has 4 Ag at 2.33 to 2.46 Å, 1 Se at 2.67 Å and 1 O at 2.74 Å, where O had 1 Se at 1.70 Å and 2 Ag at 2.35 Å (of which 1 Se is now 3.08 Å away), and lies 1.2 Å off the site. At a charge of −2, with one unpaired electron and 68% of the atoms' spin on one Se and one O, it has 4 Ag at 2.30 to 2.52 Å, 1 Se at 2.51 Å and 1 O at 2.70 Å, where O had 1 Se at 1.70 Å and 2 Ag at 2.35 Å (of which 1 Se is now 3.12 Å away), and lies 1.4 Å off the site, and one Ag atom has moved 0.7 Å towards the defect's site. At a charge of −3, it has 4 Ag at 2.28 to 2.69 Å and 1 Se at 2.72 Å, where O had 1 Se at 1.70 Å and 3 Ag at 2.35 to 2.80 Å (of which 1 Se is now 3.25 Å away), and lies 1.2 Å off the site, and one O atom has moved 1.5 Å off its site.", "Formation energy, not settled: 1.27 eV with the Fermi level in mid-gap (−0.31 eV at the valence-band top and −0.81 eV at the conduction-band bottom), with chemical potentials, counted from the elements at 0 K, of −2.64 eV for F and −1.06 eV for O, in equilibrium with solid ZrF₄ from the Materials Project, solid Zr(SeO₃)₂ (structure by analogy), solid AgSe₂ (structure by analogy) and solid Ag₂Se from the Materials Project. By these energies the crystal can't form from F₂ and O₂ at 1000 K and 1 bar (−1.09 eV for F and −1.10 eV for O), so the growth that needs the least of those gases is taken, whether or not it is the best. Under the conditions that favour it least, it costs 0.13 eV more. Where the energy is below zero, the defect would form until it had moved the Fermi level.", "At a charge of −1 the defect can capture a hole from the valence-band top, which frees 1.98 eV. Its luminescence isn't settled, since its levels aren't, so these numbers are only for information. The atoms then move, by 6.5 amu^½ Å in mass-weighted distance, and give 0.84 eV to phonons, so the emission peaks at 1.14 eV. Of that relaxation, 0.22 eV is the correction for the cell's size, mostly for the ions' polarisation beyond it. The motion and its forces are only those within the cell. By the forces that set off that motion, the phonons' mean energy is 55 meV, and so the Huang–Rhys factor is 15. That makes the band 0.50 eV wide at half its height in the cold, and 0.57 eV at 300 K. The two states' parabolas cross 0.39 eV up, which is the classical barrier to capture without light. Any error in HSE06's gap passes into these energies.", "At a charge of −3 at least one starting structure didn't settle, or rearranged the whole cell, and is left out. That near the conduction-band bottom, and at so high a charge, (−1/−2) and (−2/−3) may not lie in the gap at all, given the error of the correction for the cell's size.", "These further numbers aren't settled. Another state at a charge of −3 isn't counted, since the whole cell rearranged. If it is counted, then by r²SCAN's own states, at +1, 0, −1, −2 and −3, (−1/−3) lies 0.46 eV below the conduction-band bottom."], "on_the_method": {"known_error": "This sort of defect wasn't checked systematically, but donors' levels deeper than 0.1 eV were 0.4 eV from measured ones on average, and anion vacancies' 0.6 eV; formation energies were 0.5 eV off for Schottky and Frenkel pairs, nearly all in halides, and a like calculation of neutral oxygen vacancies was 0.8 eV off."}}, "run_times": {"this_property": ["Our DFT code, r²SCAN single point (52 atoms, 12 k-points): 22 s on 4 vCPUs (AMD EPYC).", "Our DFT code, HSE06 single point (52 atoms, 12 k-points): 2.9 min on 32 vCPUs (AMD EPYC).", "Our DFT code, r²SCAN single point with band energies (52 atoms, 32 k-points, bands at 4 k-points): 14 s on 16 vCPUs (AMD EPYC).", "Our DFT code, r²SCAN DFPT Γ-point phonons, permittivity and Born charges with their ground state (52 atoms, 32 k-points, further k-points of its own for the field's response): 7.3 min on 16 vCPUs (AMD EPYC).", "pydefect, finite-size charge corrections, 24 runs: 2 to 3 s each on 4 vCPUs, summing to 58 s.", "Its runs, timed or not, include those on the perfect crystal, and any on an element, but not those behind its hull of competing phases."]}}